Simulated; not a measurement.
{"formula": "N2O3", "space_group": "P2_12_12_1", "property": "infrared spectrum", "method": {"name": "r²SCAN+rVV10, from the harmonic vibrations at Γ and the Born charges, with the response to a field in r²SCAN", "program": "dft", "known_error": "In our tests of r²SCAN on 200 measured infrared and Raman lines of 41 crystals, half of the frequencies were within 1.6% and nine in ten within 7%, soft ones worst, but no intensity was compared with a measurement."}, "notes": ["By symmetry, the optical modes are 15A, seen in Raman spectra alone; and 14B1 + 14B2 + 14B3, seen in both Raman and infrared spectra.", "The lines are at their harmonic, transverse frequencies. Stability away from Γ wasn't calculated. Only some are described one by one, mostly the strongest. Intensities are areas, averaged over directions and for a mole of the formula as it's written. A relative one has the largest as 100, and is null where symmetry forbids the line. Brackets give the direction of the field that is absorbed. Only the main shares of the kinetic energy are given. A line with no motion named may still stretch bonds."], "caution": "Some of these results are doubtful; see the notes after them.", "values": {"infrared_active_lines": 42, "strongest_line_cm-1": 1944, "its_intensity_km_per_mol": 548, "total_intensity_km_per_mol": 2288, "highest_polar_longitudinal_frequency_cm-1": 1979, "lines": [{"frequency_cm-1": 35, "symmetry": "B3 (∥ a)", "relative_intensity": 0, "raman_active": true, "kinetic_energy": "O 81%, N 19%"}, {"frequency_cm-1": 279, "symmetry": "B3 (∥ a)", "relative_intensity": 12, "raman_active": true, "kinetic_energy": "O 63%, N 37%", "motion": "shifts NO groups"}, {"frequency_cm-1": 1349, "symmetry": "B3 (∥ a)", "relative_intensity": 41, "raman_active": true, "kinetic_energy": "O 59%, N 41%", "motion": "stretches N–O symmetrically"}, {"frequency_cm-1": 1363, "symmetry": "B2 (∥ b)", "relative_intensity": 22, "raman_active": true, "kinetic_energy": "O 57%, N 43%", "motion": "stretches N–O symmetrically"}, {"frequency_cm-1": 1614, "symmetry": "B1 (∥ c)", "relative_intensity": 97, "raman_active": true, "kinetic_energy": "N 67%, O 33%", "motion": "stretches N–O antisymmetrically"}, {"frequency_cm-1": 1631, "symmetry": "B2 (∥ b)", "relative_intensity": 28, "raman_active": true, "kinetic_energy": "N 67%, O 33%", "motion": "stretches N–O antisymmetrically"}, {"frequency_cm-1": 1926, "symmetry": "B1 (∥ c)", "relative_intensity": 16, "raman_active": true, "kinetic_energy": "N 53%, O 47%", "motion": "stretches N–O"}, {"frequency_cm-1": 1943, "symmetry": "B2 (∥ b)", "relative_intensity": 50, "raman_active": true, "kinetic_energy": "N 53%, O 47%", "motion": "stretches N–O"}, {"frequency_cm-1": 1944, "symmetry": "B3 (∥ a)", "relative_intensity": 100, "raman_active": true, "kinetic_energy": "N 53%, O 47%", "motion": "stretches N–O"}, {"frequency_cm-1": 1951, "symmetry": "A", "relative_intensity": null, "raman_active": true, "kinetic_energy": "N 53%, O 47%", "motion": "stretches N–O"}], "all_absorbing_lines_cm-1": [35, 49, 71, 71, 72, 75, 92, 93, 100, 112, 113, 114, 126, 139, 144, 169, 187, 193, 208, 217, 222, 271, 274, 279, 423, 431, 434, 632, 633, 633, 809, 810, 821, 1346, 1349, 1363, 1614, 1617, 1631, 1926, 1943, 1944], "their_relative_intensities": [0, 0, 0, 0, 1, 1, 1, 0, 1, 5, 1, 0, 0, 0, 0, 0, 1, 1, 0, 0, 0, 6, 0, 12, 1, 1, 1, 1, 7, 1, 4, 4, 1, 6, 41, 22, 97, 6, 28, 16, 50, 100]}, "structure": {"cell": {"a": 5.014, "b": 6.192, "c": 8.493}, "sites": [["N", "4a", 0.0824, 0.006, 0.3463], ["N", "4a", 0.0829, 0.8505, 0.877], ["O", "4a", 0.0236, 0.4066, 0.5022], ["O", "4a", 0.0052, 0.72, 0.7819], ["O", "4a", 0.0646, 0.8911, 0.4482]], "relaxed_in": "r²SCAN+rVV10", "starting_structure": "a calculated one from the Materials Project"}, "ground_state": {"method": "r²SCAN+rVV10", "program": "dft", "energy_above_hull_meV_per_atom": 168, "magnetic_order": "none"}, "notes_on_the_results": {"notes": ["The second strongest line, at 1614 cm⁻¹, is 97% as strong as the strongest, so a small error could make them change places.", "The Born charges, as means over directions and each element's atoms, are 1.27 for N and −0.84 for O.", "The remaining notes are on the crystal's structure and ground state.", "Learned potentials relaxed some other structures of this formula and put them higher, and DFT didn't calculate them, so one may still be lower.", "In our tests on crystals of molecules, so narrow a gap in r²SCAN+rVV10 was typically 25 to 40% narrower than HSE06's, which may itself be too narrow."]}, "run_times": {"this_property": ["r²SCAN+rVV10 finite-difference Γ-point phonons with their ground state, 2 runs (20 atoms): 12 min (80 k-points) and 16 min (336 k-points) on 16 vCPUs.", "r²SCAN DFPT permittivity and Born charges with their ground state (20 atoms, 80 k-points, 320-point k-mesh for the field's response in a reduced basis): 2.9 min on 16 vCPUs (Intel Xeon).", "Together these used 8.2 vCPU-hours."]}}